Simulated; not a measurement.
{"material": "Pt₃Sn(111) on TiN(001) (rock salt structure)", "family": "metal films on conducting carbides and nitrides", "design": {"metal": "Pt3Sn(111)", "substrate": "TiN(001)"}, "interface": "Pt₃Sn(111) on TiN(001) (rock salt structure)", "metal_structure": "L1₂", "model": "A clean film on a clean face, at 0 K. It is strained to a common cell with at least six of its atoms to a layer, and never to a smaller one or a multiple of that, even where the two lattices match, so it usually meets the face at many different sites. The work of adhesion is the work to part them, or twice the metal's surface energy if that is less. The contact angle follows from it by the Young–Dupré equation.", "method": "r²SCAN+rVV10 with PAW at 450 eV, in the DFT code. The learned potential PET-MAD searched for the face's reconstruction and the film's placing, and DFT relaxed the lowest that it found, with the ceramic's lower half held and the film's outer layers rigid. There is no dipole correction. Each material's crystal and surface energy, and an insulator's band edges, were calculated once beforehand, and aren't among this design's timed runs.", "check_against_measurements": {"summary": "The work of adhesion was compared with published wetting, mostly read at second hand (Samsonov 1980, Xiao 1996, Nicholas 1998, Frage 2002, and others). Nearly all is of liquid drops, whose works were divided by 0.78, the median ratio of the liquids' measured tensions to the calculated surface energies. Only six pairs on these crystals were scored, too few for a verdict. Changes between Ag, Cu, Co and Ni on TiN were 0.89 J/m² off, against 1.68 for predicting none. The one change of substrate was 2.7 J/m² off, against a single doubtful angle for Co on ZrN, so the least change is supported only for a change of metal. On TiN and TiC, Ag, Cu, Co and Sn came out 0.5 to 1.2 J/m² too high. Pairs that reacted in the laboratory or were disputed were left out, though some are allowed here, such as Co on TiC. The angle was not scored, and the height is unchecked. Those six are all on the rock salt structure. Two that were found later, Cu on Mo₂C and Ag on Ti₂SnC, were missed by 0.1 and 0.2 J/m². The second was calculated to wet fully, so its value is just twice silver's surface energy. The other structures are unchecked, as are films of Sb, Bi and compounds.", "properties": {"work of adhesion": {"bar": "missed, with an error in a change of 1.30 J/m² where at most 0.45 was allowed, on 4 independent changes where 8 were needed", "least_change_taken_as_resolved": "1.5 J/m²"}}}, "known_limit": "The work to part is the strained film's, while the metal's surface energy is the unstrained one. The contact angle, the cap on the work of adhesion and any interface energy therefore mix the two, and may be biased where the strain changes the film's area by over 5%, as it does in this cell. The size of that bias wasn't calculated.", "warnings": ["The film is perfectly ordered, and none of its elements is let gather at a face. Its contact angle is only formal."], "work_of_adhesion_J_per_m2": 2.13, "work_to_part_J_per_m2": 2.13, "work_to_part_before_sides_relax_J_per_m2": 3.16, "work_to_part_by_PET_MAD_J_per_m2": 1.24, "given_back_as_sides_relax_J_per_m2": {"film": 0.17, "ceramic": 0.86}, "contact_angle_degrees": 76, "metal_surface_energy_J_per_m2": 1.71, "ceramic_surface_energy_mean_of_both_faces_J_per_m2": 1.86, "first_layer_above_highest_ceramic_atom_angstrom": 2.44, "first_layer_to_nearest_ceramic_atom": {"Pt–Ti": {"least_angstrom": 2.55, "mean_angstrom": 2.67, "film_atoms": 9, "film_atoms_near_the_least": 9, "near_means_within_angstrom": 0.35}, "Pt–N": {"least_angstrom": 2.55, "mean_angstrom": 3.0, "film_atoms": 9, "film_atoms_near_the_least": 1, "near_means_within_angstrom": 0.35}, "Sn–Ti": {"least_angstrom": 2.99, "mean_angstrom": 3.09, "film_atoms": 3, "film_atoms_near_the_least": 3, "near_means_within_angstrom": 0.35}, "Sn–N": {"least_angstrom": 2.72, "mean_angstrom": 2.88, "film_atoms": 3, "film_atoms_near_the_least": 3, "near_means_within_angstrom": 0.35}}, "in_the_top_angstrom_of_a_cell_of_the_bare_face": "1 N and 1 Ti", "area_angstrom2": 89.3, "film_principal_strains": [0.0538, 0.014], "angle_as_laid_between_film_shortest_in_plane_bond_and_face_shortest_repeat_degrees": 0.0, "k_mesh": [4, 2, 1], "crystals": ["Pt₃Sn is indexed in Pm-3m, with a = 4.010 Å, as DFT relaxed it. It started from the Crystallography Open Database's entry 1523555, which PET-MAD relaxed first."], "structure_relaxed_by_PET_MAD": {"cell_angstrom": [[-5.975, 0.0, 0.0], [-2.988, -14.938, 0.0], [0.0, 0.0, 26.962]], "elements": ["Ti", "Ti", "Ti", "Ti", "Ti", "Ti", "Ti", "Ti", "Ti", "Ti", "N", "N", "N", "N", "N", "N", "N", "N", "N", "N", "Ti", "Ti", "Ti", "Ti", "Ti", "Ti", "Ti", "Ti", "Ti", "Ti", "N", "N", "N", "N", "N", "N", "N", "N", "N", "N", "Ti", "Ti", "Ti", "Ti", "Ti", "Ti", "Ti", "Ti", "Ti", "Ti", "N", "N", "N", "N", "N", "N", "N", "N", "N", "N", "Ti", "Ti", "Ti", "Ti", "Ti", "Ti", "Ti", "Ti", "Ti", "Ti", "N", "N", "N", "N", "N", "N", "N", "N", "N", "N", "Pt", "Pt", "Pt", "Pt", "Pt", "Pt", "Pt", "Pt", "Pt", "Sn", "Sn", "Sn", "Pt", "Pt", "Pt", "Pt", "Pt", "Pt", "Pt", "Pt", "Pt", "Sn", "Sn", "Sn", "Pt", "Pt", "Pt", "Pt", "Pt", "Pt", "Pt", "Pt", "Pt", "Sn", "Sn", "Sn", "Pt", "Pt", "Pt", "Pt", "Pt", "Pt", "Pt", "Pt", "Pt", "Sn", "Sn", "Sn"], "positions_angstrom": [[-4.482, -10.457, 5.66], [-4.482, -7.47, 5.66], [-4.482, -4.482, 5.66], [-4.482, -1.494, 5.66], [-7.469, -10.457, 5.66], [-1.494, -7.47, 5.66], [-1.494, -4.482, 5.66], [-1.494, -1.494, 5.66], [-4.482, -13.445, 5.66], [-7.469, -13.445, 5.66], [-5.976, -8.963, 5.5], [-5.976, -5.976, 5.5], [-5.976, -2.988, 5.5], [-0.0, -0.0, 5.5], [-2.988, -8.963, 5.5], [-2.988, -5.976, 5.5], [-2.988, -2.988, 5.5], [-2.988, -0.0, 5.5], [-5.976, -11.951, 5.5], [-2.988, -11.951, 5.5], [-5.975, -11.95, 7.657], [-5.975, -8.963, 7.657], [-5.975, -5.975, 7.657], [-5.975, -2.988, 7.657], [-2.988, -11.95, 7.657], [-2.988, -8.963, 7.657], [-2.988, -5.975, 7.657], [-2.988, -2.988, 7.657], [-2.988, 0.0, 7.657], [0.0, 0.0, 7.657], [-4.482, -10.457, 7.657], [-4.482, -7.469, 7.657], [-4.482, -4.482, 7.657], [-4.482, -1.494, 7.657], [-7.469, -10.457, 7.657], [-1.494, -7.469, 7.657], [-1.494, -4.482, 7.657], [-1.494, -1.494, 7.657], [-4.482, -13.444, 7.657], [-7.469, -13.444, 7.657], [-4.481, -10.448, 9.757], [-4.468, -7.47, 9.754], [-4.48, -4.485, 9.757], [-4.486, -1.486, 9.77], [-7.471, -10.447, 9.745], [-1.498, -7.47, 9.774], [-1.495, -4.486, 9.748], [-1.491, -1.483, 9.755], [-4.484, -13.451, 9.77], [-7.467, -13.452, 9.758], [-5.97, -8.96, 9.821], [-5.969, -5.978, 9.823], [-5.973, -2.985, 9.826], [0.0, 0.001, 9.83], [-2.984, -8.958, 9.844], [-2.985, -5.981, 9.844], [-2.983, -2.987, 9.82], [-2.987, -0.001, 9.83], [-5.974, -11.952, 9.828], [-2.983, -11.949, 9.816], [-5.959, -11.94, 11.964], [-5.97, -8.981, 11.915], [-5.979, -5.955, 11.92], [-5.962, -3.003, 11.968], [-2.946, -11.92, 11.893], [-3.0, -8.97, 12.042], [-2.996, -5.967, 12.018], [-2.938, -3.015, 11.906], [-3.051, 0.002, 12.014], [-0.055, 0.0, 12.025], [-4.478, -10.462, 11.836], [-4.489, -7.467, 11.904], [-4.475, -4.474, 11.843], [-4.49, -1.497, 11.848], [-7.457, -10.452, 11.832], [-1.484, -7.468, 11.901], [-1.483, -4.485, 11.813], [-1.5, -1.489, 11.842], [-4.487, -13.439, 11.851], [-7.476, -13.443, 11.839], [-8.608, -20.192, 14.576], [-11.551, -15.112, 14.637], [-11.558, -25.06, 14.567], [-12.8, -22.444, 14.441], [-9.856, -17.515, 14.56], [-9.803, -27.342, 14.54], [-11.637, -19.86, 14.583], [-8.621, -14.902, 14.629], [-14.637, -24.745, 14.582], [-10.091, -22.452, 14.728], [-13.06, -17.444, 14.721], [-13.026, -27.458, 14.719], [-11.54, -21.62, 16.899], [-8.516, -16.643, 16.925], [-14.473, -26.582, 16.9], [-10.11, -24.188, 16.925], [-13.102, -19.196, 16.892], [-10.082, -14.219, 16.934], [-8.489, -21.774, 16.91], [-11.488, -16.785, 16.919], [-11.481, -26.74, 16.902], [-12.982, -24.168, 16.777], [-10.0, -19.187, 16.813], [-7.003, -14.188, 16.836], [-14.528, -23.392, 19.147], [-11.541, -18.413, 19.147], [-11.541, -28.372, 19.147], [-10.047, -20.903, 19.147], [-13.034, -15.923, 19.147], [-13.034, -25.882, 19.147], [-11.541, -23.392, 19.147], [-8.553, -18.413, 19.147], [-14.528, -28.372, 19.147], [-13.034, -20.903, 19.147], [-10.047, -15.923, 19.147], [-10.047, -25.882, 19.147], [-8.553, -20.073, 21.462], [-11.541, -15.093, 21.462], [-11.541, -25.052, 21.462], [-13.034, -22.562, 21.462], [-10.047, -17.583, 21.462], [-10.047, -27.542, 21.462], [-11.541, -20.073, 21.462], [-8.553, -15.093, 21.462], [-14.528, -25.052, 21.462], [-10.047, -22.562, 21.462], [-13.034, -17.583, 21.462], [-13.034, -27.542, 21.462]]}, "structure_relaxed_by_DFT": {"cell_angstrom": [[-5.975, 0.0, 0.0], [-2.988, -14.938, 0.0], [0.0, 0.0, 26.962]], "elements": ["Ti", "Ti", "Ti", "Ti", "Ti", "Ti", "Ti", "Ti", "Ti", "Ti", "N", "N", "N", "N", "N", "N", "N", "N", "N", "N", "Ti", "Ti", "Ti", "Ti", "Ti", "Ti", "Ti", "Ti", "Ti", "Ti", "N", "N", "N", "N", "N", "N", "N", "N", "N", "N", "Ti", "Ti", "Ti", "Ti", "Ti", "Ti", "Ti", "Ti", "Ti", "Ti", "N", "N", "N", "N", "N", "N", "N", "N", "N", "N", "Ti", "Ti", "Ti", "Ti", "Ti", "Ti", "Ti", "Ti", "Ti", "Ti", "N", "N", "N", "N", "N", "N", "N", "N", "N", "N", "Pt", "Pt", "Pt", "Pt", "Pt", "Pt", "Pt", "Pt", "Pt", "Sn", "Sn", "Sn", "Pt", "Pt", "Pt", "Pt", "Pt", "Pt", "Pt", "Pt", "Pt", "Sn", "Sn", "Sn", "Pt", "Pt", "Pt", "Pt", "Pt", "Pt", "Pt", "Pt", "Pt", "Sn", "Sn", "Sn", "Pt", "Pt", "Pt", "Pt", "Pt", "Pt", "Pt", "Pt", "Pt", "Sn", "Sn", "Sn"], "positions_angstrom": [[-4.482, -10.457, 5.66], [-4.482, -7.47, 5.66], [-4.482, -4.482, 5.66], [-4.482, -1.494, 5.66], [-7.469, -10.457, 5.66], [-1.494, -7.47, 5.66], [-1.494, -4.482, 5.66], [-1.494, -1.494, 5.66], [-4.482, -13.445, 5.66], [-7.469, -13.445, 5.66], [-5.976, -8.963, 5.5], [-5.976, -5.976, 5.5], [-5.976, -2.988, 5.5], [-0.0, -0.0, 5.5], [-2.988, -8.963, 5.5], [-2.988, -5.976, 5.5], [-2.988, -2.988, 5.5], [-2.988, -0.0, 5.5], [-5.976, -11.951, 5.5], [-2.988, -11.951, 5.5], [-5.975, -11.95, 7.657], [-5.975, -8.963, 7.657], [-5.975, -5.975, 7.657], [-5.975, -2.988, 7.657], [-2.988, -11.95, 7.657], [-2.988, -8.963, 7.657], [-2.988, -5.975, 7.657], [-2.988, -2.988, 7.657], [-2.988, 0.0, 7.657], [0.0, 0.0, 7.657], [-4.482, -10.457, 7.657], [-4.482, -7.469, 7.657], [-4.482, -4.482, 7.657], [-4.482, -1.494, 7.657], [-7.469, -10.457, 7.657], [-1.494, -7.469, 7.657], [-1.494, -4.482, 7.657], [-1.494, -1.494, 7.657], [-4.482, -13.444, 7.657], [-7.469, -13.444, 7.657], [-4.469, -10.44, 9.755], [-4.464, -7.48, 9.751], [-4.471, -4.489, 9.76], [-4.48, -1.49, 9.787], [-7.465, -10.446, 9.753], [-1.501, -7.473, 9.767], [-1.486, -4.485, 9.75], [-1.492, -1.489, 9.768], [-4.487, -13.453, 9.773], [-7.459, -13.46, 9.756], [-5.969, -8.961, 9.805], [-5.967, -5.981, 9.806], [-5.968, -2.988, 9.818], [-0.002, -0.001, 9.81], [-2.981, -8.959, 9.828], [-2.984, -5.982, 9.838], [-2.982, -2.988, 9.81], [-2.987, -0.004, 9.811], [-5.97, -11.95, 9.818], [-2.982, -11.951, 9.805], [-5.96, -11.93, 11.984], [-5.96, -8.986, 11.913], [-5.979, -5.948, 11.904], [-5.954, -3.02, 12.003], [-2.944, -11.91, 11.882], [-3.003, -8.981, 12.059], [-2.999, -5.969, 12.026], [-2.927, -3.025, 11.915], [-3.034, 0.024, 12.041], [-0.029, -0.006, 11.981], [-4.47, -10.462, 11.782], [-4.492, -7.469, 11.862], [-4.47, -4.479, 11.8], [-4.484, -1.495, 11.833], [-7.447, -10.456, 11.78], [-1.473, -7.473, 11.888], [-1.47, -4.49, 11.753], [-1.493, -1.484, 11.804], [-4.487, -13.444, 11.826], [-7.473, -13.445, 11.782], [-8.643, -20.202, 14.464], [-11.613, -15.127, 14.552], [-11.579, -25.069, 14.476], [-12.787, -22.433, 14.322], [-9.859, -17.559, 14.472], [-9.767, -27.328, 14.431], [-11.647, -19.8, 14.459], [-8.646, -14.89, 14.538], [-14.656, -24.677, 14.498], [-10.111, -22.439, 14.591], [-13.077, -17.443, 14.608], [-13.012, -27.472, 14.591], [-11.54, -21.571, 16.757], [-8.529, -16.622, 16.801], [-14.461, -26.546, 16.769], [-10.159, -24.196, 16.816], [-13.147, -19.203, 16.774], [-10.126, -14.221, 16.811], [-8.467, -21.813, 16.768], [-11.465, -16.821, 16.79], [-11.452, -26.775, 16.766], [-12.98, -24.172, 16.716], [-10.004, -19.215, 16.772], [-7.021, -14.2, 16.791], [-14.538, -23.385, 19.015], [-11.55, -18.405, 19.015], [-11.55, -28.364, 19.015], [-10.056, -20.895, 19.015], [-13.044, -15.915, 19.015], [-13.044, -25.874, 19.015], [-11.55, -23.385, 19.015], [-8.563, -18.405, 19.015], [-14.538, -28.364, 19.015], [-13.044, -20.895, 19.015], [-10.056, -15.915, 19.015], [-10.056, -25.874, 19.015], [-8.563, -20.065, 21.33], [-11.55, -15.086, 21.33], [-11.55, -25.044, 21.33], [-13.044, -22.555, 21.33], [-10.056, -17.575, 21.33], [-10.056, -27.534, 21.33], [-11.55, -20.065, 21.33], [-8.563, -15.086, 21.33], [-14.538, -25.044, 21.33], [-10.056, -22.555, 21.33], [-13.044, -17.575, 21.33], [-13.044, -27.534, 21.33]]}, "run_times": ["search of a film's placings with PET-MAD (128 atoms): 88 s on 16 vCPUs (AMD EPYC).", "r²SCAN+rVV10 relaxation of a slab, 5 runs (48 to 128 atoms): 52 to 609 s each on 16 vCPUs (AMD EPYC, Intel Xeon)."]}